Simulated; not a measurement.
{"formula": "CuSH", "space_group": "P2_1", "property": "electric field gradients and quadrupole couplings", "method": {"name": "r²SCAN+rVV10", "program": "dft", "known_error": "In our tests on 74 crystals, 83 quadrupole couplings of various elements lay typically 10% from the measured ones, and within 25% four times in five, though small ones can be far off."}, "notes": ["The gradients are for atoms at rest. Vzz is the tensor's principal value of largest size. A coupling is the size of eQVzz/h, for the isotope's tabulated quadrupole moment Q (Stone, IAEA, INDC(NDS)-0833, 2021).", "Our tests had no ²H.", "The remaining notes are on the crystal's structure and ground state.", "r²SCAN+rVV10 puts Cu's and Ag's filled d levels too high, so such a compound's gap is typically 0.6 to 1.1 eV too narrow, and can close."], "values": {"sites": {"Cu": {"Vzz_1e21_V_per_m2": 7.91, "asymmetry": 0.16, "Vzz_axis": "at 89° to its shortest bond (to S)", "isotope": "63Cu", "quadrupole_coupling_size_MHz": 42.1, "highest_NQR_line_MHz": 21.1}, "H": {"Vzz_1e21_V_per_m2": 1.93, "asymmetry": 0.04, "isotope": "2H", "quadrupole_coupling_size_MHz": 0.133, "highest_NQR_line_MHz": 0.101}, "S": {"Vzz_1e21_V_per_m2": 12.8, "asymmetry": 0.43, "isotope": "33S", "quadrupole_coupling_size_MHz": 21.6, "highest_NQR_line_MHz": 11.1}}}, "structure": {"cell": {"a": 4.009, "b": 4.12, "c": 5.14, "beta": 94.82}, "sites": [["Cu", "2a", 0.1889, 0, 0.0912], ["H", "2a", 0.2394, 0.843, 0.5504], ["S", "2a", 0.286, 0.6476, 0.7646]], "relaxed_in": "r²SCAN+rVV10", "starting_structure": "a calculated one from the Alexandria database"}, "ground_state": {"method": "r²SCAN+rVV10", "program": "dft", "energy_above_hull_meV_per_atom": 34, "magnetic_order": "none"}, "notes_on_the_results": {"notes": ["By Löwdin's projections, Cu's d orbitals hold 9.80 electrons, and dxy + dx²−y² − (dxz + dyz)/2 − dz² is −0.05, with z along the axis of Vzz. These counts move charge from anions to cations, so they compare only between sites with like neighbours, and to about 0.03 electron. A positive imbalance makes Vzz more positive, but uneven p orbitals, which aren't counted, often outweigh it.", "The remaining notes are on the crystal's structure and ground state.", "Another structure of this formula, one from our own calculations in space group P2_12_12_1, lies 29 meV per atom below the crystal."]}, "run_times": {"this_property": ["r²SCAN+rVV10 single point with electric field gradients (6 atoms, 432 k-points): 31 s on 4 vCPUs (Intel Xeon).", "r²SCAN+rVV10 single point (6 atoms, 432 k-points): 34 s on 4 vCPUs (Intel Xeon).", "Together these used 4.3 vCPU-minutes."]}}